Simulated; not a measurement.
{"formula": "NbPtSi", "space_group": "Pnma", "property": "relaxed structure and formation energy", "method": {"name": "r²SCAN", "program": "dft", "known_error": "On alloys and other crystals with few anions or none in our tests, it missed measured formation enthalpies by 0.05 eV per atom and volumes by 1.5% on average."}, "notes": ["A learned potential took the relaxation's first steps, and DFT finished it. No distortion of lower symmetry was looked for, except any that an order of spins or orbitals brings, so the crystal may be unstable against one.", "The values with spin–orbit coupling rest on a further run, with no atom moved. All the others leave it out.", "The hull is built from a list of measured and predicted phases of these elements, in the same method. Most of those were relaxed by a learned potential and then loosely by DFT, which in a few left the potential's cell as it was.", "In our tests the cohesive energies of 22 transition metals missed by 0.4 eV per atom on average, and a compound carries its elements' errors in proportion.", "The states at the Fermi level are averaged over about 0.1 eV.", "The formation energy is relative to bcc Nb, fcc Pt and diamond Si.", "Our list of phases has no other structure of this formula, so none was compared."], "structure": {"cell": {"a": 6.465, "b": 3.819, "c": 7.383}, "sites": [["Nb", "4c", 0.0267, 0.25, 0.1639], ["Pt", "4c", 0.1514, 0.25, 0.5656], ["Si", "4c", 0.27, 0.25, 0.8737]], "relaxed_in": "r²SCAN", "before_relaxation": {"source": "a measured one from the Crystallography Open Database", "space_group": "Pnma", "cell": {"a": 6.411, "b": 3.817, "c": 7.356}, "sites": [["Nb", "4c", 0.0264, 0.25, 0.1687], ["Pt", "4c", 0.1506, 0.25, 0.5637], ["Si", "4c", 0.2706, 0.25, 0.8692]]}}, "values": {"formation_energy_eV_per_atom": -0.862, "energy_above_hull_meV_per_atom": 0, "cohesive_energy_eV_per_atom": 6.46, "band_gap_eV": 0.0, "states_at_fermi_level_per_eV_per_atom": 0.49, "unenhanced_sommerfeld_coefficient_mJ_per_K2_per_mol_of_atoms": 1.16, "density_g_per_cm3": 11.52, "volume_Å3_per_atom": 15.19, "magnetic_order": "none", "formation_energy_with_spin_orbit_eV_per_atom": -0.852, "band_gap_with_spin_orbit_eV": 0.0, "states_at_fermi_level_with_spin_orbit_per_eV_per_atom": 0.49, "dimensions_of_bonding": 3, "is_polar": false, "nearest_neighbours_Å": {"Pt–Si": 2.4, "Nb–Si": 2.66}, "neighbours": {"Nb": "5 Si (1 at 2.66, 2 at 2.72 and 2 at 2.79 Å), 6 Pt at 2.92 to 3.07 Å and 4 Nb (2 at 3.10 and 2 at 3.47 Å)", "Pt": "4 Si (1 at 2.40, 2 at 2.43 and 1 at 2.51 Å), 2 Pt at 2.90 Å and 6 Nb at 2.92 to 3.07 Å [distorted cuboctahedron]", "Si": "4 Pt (1 at 2.40, 2 at 2.43 and 1 at 2.51 Å) and 5 Nb (1 at 2.66, 2 at 2.72 and 2 at 2.79 Å)"}, "shortest_distances_of_other_pairs_Å": {"Si–Si": 3.71}, "lowest_mixture_of_other_formulas": [{"formula": "Nb5Si3", "space_group": "I4/mcm", "share_of_atoms": 0.5, "formation_energy_eV_per_atom": -0.738, "structure_is_from": "the Materials Project"}, {"formula": "Pt2Si", "space_group": "I4/mmm", "share_of_atoms": 0.438, "formation_energy_eV_per_atom": -0.769, "structure_is_from": "the Materials Project"}, {"formula": "NbPt2", "space_group": "Immm", "share_of_atoms": 0.062, "formation_energy_eV_per_atom": -0.77, "structure_is_from": "the Materials Project"}], "energy_above_that_mixture_meV_per_atom": -108}, "measured": ["Measured at an unlisted temperature: a = 6.411 Å, b = 3.817 Å and c = 7.356 Å (Yashiro et al., Journal of Alloys and Compounds 309, 51, 2000; COD 1522281). The relaxed volume is 1.3% larger. In the measured cell, the relaxed fractional coordinates put every atom within 0.04 Å of its measured place.", "Measured: volume 15.00 Å³/atom (diffraction)."], "notes_on_the_results": {"notes": ["The relaxed crystal is itself among the listed phases, one from the Materials Project, and the Materials Project or the COD lists a sample in its space group.", "No lower state came from starting with parallel or opposed spins."]}, "run_times": {"relaxation_and_ground_state": ["r²SCAN single point, 9 runs (12 atoms): from 5 s (168 k-points, light settings) to 64 s (168 k-points, spin-polarised, light settings) on 4 vCPUs (AMD EPYC), summing to 4.1 min.", "r²SCAN single point, 4 runs: from 8 s (12 atoms, 500 k-points) to 67 s (24 atoms, 96 k-points, spin-polarised, light settings) on 16 vCPUs, summing to 2.6 min.", "r²SCAN relaxation (12 atoms, 224 k-points, 8 steps): 23 s on 16 vCPUs (AMD EPYC).", "r²SCAN single point with band energies (12 atoms, 240 k-points, bands at 220 k-points): 11 s on 16 vCPUs (AMD EPYC).", "r²SCAN single point with density of states (12 atoms, 108 k-points, 864-point k-mesh for the density of states): 8 s on 16 vCPUs (AMD EPYC).", "r²SCAN+SOC single point with density of states (12 atoms, 108 k-points, 864-point k-mesh for the density of states): 74 s on 16 vCPUs (AMD EPYC).", "Together these used 90 vCPU-minutes."]}}